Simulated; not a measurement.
{"formula": "K4CaSi3O9", "space_group": "Ama2", "property": "electric field gradients and quadrupole couplings", "method": {"name": "r²SCAN", "program": "dft", "known_error": "In our tests on 74 crystals, 83 quadrupole couplings of various elements lay typically 10% from the measured ones, and within 25% four times in five, though small ones can be far off."}, "notes": ["The gradients are for atoms at rest. Vzz is the tensor's principal value of largest size. A coupling is the size of eQVzz/h, for the isotope's tabulated quadrupole moment Q (Stone, IAEA, INDC(NDS)-0833, 2021). A site's number counts its element's sites in the structure's order.", "The remaining notes are on the crystal's structure and ground state.", "The gap in r²SCAN is typically 20 to 30% too narrow, by our tests."], "caution": "Some of these results are doubtful; see the notes after them.", "values": {"sites": {"K1": {"Vzz_1e21_V_per_m2": -1.44, "asymmetry": 0.32, "Vzz_axis": "along c", "isotope": "39K", "quadrupole_coupling_size_MHz": 2.09, "highest_NQR_line_MHz": 1.06}, "K2": {"Vzz_1e21_V_per_m2": 2.33, "asymmetry": 0.02, "Vzz_axis": "along b", "isotope": "39K", "quadrupole_coupling_size_MHz": 3.39, "highest_NQR_line_MHz": 1.7}, "K3": {"Vzz_1e21_V_per_m2": 1.3, "asymmetry": 0.4, "Vzz_axis": "at 86° to its shortest bond (to O)", "isotope": "39K", "quadrupole_coupling_size_MHz": 1.9, "highest_NQR_line_MHz": 0.973}, "K4": {"Vzz_1e21_V_per_m2": -3.97, "asymmetry": 0.16, "Vzz_axis": "at 39° to its shortest bond (to O)", "isotope": "39K", "quadrupole_coupling_size_MHz": 5.79, "highest_NQR_line_MHz": 2.91}, "Ca": {"Vzz_1e21_V_per_m2": -1.69, "asymmetry": 0.68, "isotope": "43Ca", "quadrupole_coupling_size_MHz": 1.67, "highest_NQR_line_MHz": 0.34}, "Si1": {"Vzz_1e21_V_per_m2": -4.02, "asymmetry": 0.5}, "Si2": {"Vzz_1e21_V_per_m2": -4.66, "asymmetry": 0.72}, "O1": {"Vzz_1e21_V_per_m2": 7.86, "asymmetry": 0.38, "isotope": "17O", "quadrupole_coupling_size_MHz": 4.87, "highest_NQR_line_MHz": 1.42}, "O2": {"Vzz_1e21_V_per_m2": 3.77, "asymmetry": 0.32, "isotope": "17O", "quadrupole_coupling_size_MHz": 2.33, "highest_NQR_line_MHz": 0.686}, "O3": {"Vzz_1e21_V_per_m2": 3.88, "asymmetry": 0.03, "isotope": "17O", "quadrupole_coupling_size_MHz": 2.4, "highest_NQR_line_MHz": 0.72}, "O4": {"Vzz_1e21_V_per_m2": 4.26, "asymmetry": 0.18, "isotope": "17O", "quadrupole_coupling_size_MHz": 2.64, "highest_NQR_line_MHz": 0.786}, "O5": {"Vzz_1e21_V_per_m2": 3.78, "asymmetry": 0.86, "isotope": "17O", "quadrupole_coupling_size_MHz": 2.34, "highest_NQR_line_MHz": 0.632}, "O6": {"Vzz_1e21_V_per_m2": 8.2, "asymmetry": 0.14, "isotope": "17O", "quadrupole_coupling_size_MHz": 5.07, "highest_NQR_line_MHz": 1.52}}}, "structure": {"cell": {"a": 10.87, "b": 7.789, "c": 11.782}, "sites": [["K", "4a", 0, 0, 0], ["K", "4a", 0, 0, 0.4275], ["K", "4b", 0.25, 0.0527, 0.643], ["K", "4b", 0.25, 0.2162, 0.9362], ["Ca", "4b", 0.25, 0.4835, 0.6979], ["Si", "4b", 0.25, 0.2776, 0.3981], ["Si", "8c", 0.0324, 0.3052, 0.2213], ["O", "4a", 0, 0, 0.6681], ["O", "4b", 0.25, 0.0714, 0.395], ["O", "4b", 0.25, 0.3654, 0.5208], ["O", "8c", 0.092, 0.2845, 0.7641], ["O", "8c", 0.1125, 0.2056, 0.1289], ["O", "8c", 0.1258, 0.3517, 0.3308]], "relaxed_in": "r²SCAN", "starting_structure": "a guess, made by putting other elements into another crystal's structure, and relaxing or resizing it with learned potentials"}, "ground_state": {"method": "r²SCAN", "program": "dft", "energy_above_hull_meV_per_atom": 0, "magnetic_order": "none"}, "notes_on_the_results": {"notes": ["Where the asymmetry is near 1, Vzz's sign and axis say little."]}, "run_times": {"this_property": ["r²SCAN single point with electric field gradients (34 atoms, 96 k-points): 22 s on 16 vCPUs (Intel Xeon)."]}}